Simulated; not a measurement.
{"formula": "Hf3GeAs2", "space_group": "Immm", "property": "optical response and colour of a metal", "method": {"name": "r²SCAN", "program": "dft", "known_error": "In our tests on 21 metals, its reflectance near 633 nm missed the measured one by 4 percentage points in the median, but by 19 to 28 in copper, TiN and AuAl₂, and in an earlier test by 38 in VN."}, "notes": ["The spectrum is that of independent particles, without local fields or spin–orbit coupling. The free electrons' damping isn't calculated, but taken as 0.1 eV. The transitions between bands are smeared by 0.1 eV, and their lifetimes, which would smooth peaks and dips, are left out.", "A reflectance is a flat surface's at normal incidence, and the colour is that of its mirror reflection in daylight. They and ε are means over polarisations. The film is free-standing and has that mean ε, and the sunlight is AM1.5G. The sphere is far smaller than the wavelength, and a value for a range is a mean over photon energy. The dip is the lowest clear local minimum from 390 to 750 nm, and its place is only rough.", "The lowest plasmon is taken as the first energy at which ε₁ rises through zero with an ε₂ under 2, or under 5 if that zero is sharp. The strongest peak of energy loss can lie far higher. Over 8 eV ε₁ often grazes zero, so the plasmon can be many eV wide, and another zero could have counted. Its energy hasn't been tested against measurement."], "values": {"unscreened_plasma_energy_of_free_electrons_eV": 5.58, "least_unscreened_plasma_energy_over_polarisations_eV": 5.34, "polarisation_of_plasmon_and_onset": "none, as they are those of the mean ε", "lowest_plasmon_eV": 19.2, "interband_onset_eV": null, "reflectance_percent": {"450 nm": 43, "550 nm": 40, "633 nm": 36, "650 nm": 36}, "permittivity_at_633_nm": {"ε1": 6.8, "ε2": 10}, "dip_in_reflectance": {"wavelength_nm": 690, "reflectance_percent": 35}, "interband_ε2": {"0.5 eV": 16, "0.75 eV": 8.5, "1 eV": 9.1, "1.25 eV": 8.7, "1.5 eV": 8.3, "2 eV": 10, "3 eV": 15, "5 eV": 12}, "colour_CIELAB": {"L*": 69, "a*": -2, "b*": -4, "C*": 4}, "sunlight_absorbed_by_an_opaque_piece_percent": 49, "daylight_through_a_10_nm_film_percent": 34, "width_of_hyperbolic_range_eV": 0.0, "absorption_of_a_small_sphere_in_water_um2_per_um3": {"400 to 700 nm": 12, "700 to 1350 nm": 11}, "mean_interband_ε2_from_800_to_2500_nm": 9.3}, "structure": {"cell": {"a": 3.822, "b": 5.4, "c": 11.48}, "sites": [["Hf", "2a", 0, 0, 0], ["Hf", "4i", 0, 0, 0.3368], ["Ge", "2d", 0.5, 0, 0.5], ["As", "4j", 0.5, 0, 0.1675]], "relaxed_in": "r²SCAN", "starting_structure": "a calculated one from the Alexandria database"}, "ground_state": {"method": "r²SCAN", "program": "dft", "energy_above_hull_meV_per_atom": 46, "magnetic_order": "none"}, "notes_on_the_results": {"notes": ["The free electrons' plasma energy is 5.58 eV (5.6 along a, 5.8 along b and 5.3 along c). The mean ε₁ first rises through zero at 1.51 eV, but with an ε₂ of 9.3 that is too damped to count as a plasmon. The lowest zero that is sharp, or has little loss, is the plasmon at 19.20 eV.", "Up to 8 eV, the mean ε₂ of the transitions between bands has a local peak of 16 at 3.0 eV. It is already over 1 at 0.3 eV, the lowest energy that is looked at, so no onset is given. A clear window, in which it stays under 1 just above the plasmon, is looked for only where the plasmon lies under 5 eV.", "Between 0.5 and 5 eV, a small sphere of it in water absorbs with its most prominent peak at 1.43 eV, where its cross-section for each volume is 16 μm² per μm³ and ε is −1.4 + 9.1i for the polarisation that absorbs most. By 5 eV that cross-section has risen further, to 39. The sphere's plasmon needs ε₁ near −3.5 and a small ε₂.", "From 5.03 eV to 5.18 eV, ε₁ is negative for one polarisation and positive for another. But to count as hyperbolic it has to be larger in size than ε₂ in both, and no such range is 0.05 eV wide. Within that stretch it comes nearest at 5.11 eV, where ε is 0.55 + 13i along a, −0.60 + 12i along b and 0.52 + 13i along c."]}, "run_times": {"this_property": ["r²SCAN single point with independent-particle optics (6 atoms, 480 k-points, 240-point k-mesh for the optics, 113 bands, k·p interpolation between the k-points): 76 s on 4 vCPUs (AMD EPYC)."]}}